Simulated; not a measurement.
{"formula": "Ca2IrZn6", "space_group": "P-3m1", "property": "Bader charges", "method": {"name": "r²SCAN, with Bader's analysis of the density", "program": "our DFT code", "known_error": "In our tests on over 100 crystals, our DFT code's and VASP's mean charges of an element differed by 0.01 e in the median, and by about 0.3 e at most, in perchlorates, where our DFT code's match a calculation with all the electrons."}, "notes": ["A Bader charge is not an oxidation state: in a salt it's usually smaller, and in an alloy it also counts how the atoms share the space.", "Our own script averages the atoms' charges, and gives any maximum of the density on a bond between two like atoms of a non-metal or metalloid to those atoms.", "Electrons between the atoms, as in an electride, count as an atom's unless the density has a maximum there.", "The values leave out spin–orbit coupling."], "structure": {"cell": {"a": 5.593, "c": 5.892}, "sites": [["Ca", "2d", "1/3", "2/3", 0.1368], ["Ir", "1a", 0, 0, 0], ["Zn", "6i", 0.1739, 0.8261, 0.6689]], "relaxed_in": "r²SCAN", "starting_structure": "a calculated one from the Alexandria database"}, "values": {"mean_charges_e": {"Ca": 1.37, "Ir": -1.51, "Zn": -0.21}, "mean_basin_volumes_Å3": {"Ca": 13.4, "Ir": 27.0, "Zn": 17.6}}, "ground_state": {"method": "r²SCAN", "program": "our DFT code", "energy_above_hull_meV_per_atom": 22, "magnetic_order": "none"}, "run_times": {"this_property": ["Our DFT code, r²SCAN single point with Bader charges (9 atoms, 675 k-points): 26 s on 4 vCPUs (AMD EPYC)."]}}